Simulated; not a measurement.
{"formula": "RbYS2", "space_group": "R-3m", "property": "point defect", "of": {"defect": "S vacancy"}, "method": {"name": "HSE06 supercell at one k-point, with the atoms held where r²SCAN+rVV10 left them after a search in PBEsol, and corrected for its size", "program": "VASP 6.6.1, with our DFT code for the band gap and the permittivities, and pydefect 0.10.1 for the correction", "known_error": "Seven anion vacancies' levels were 0.5 eV from measured ones on average."}, "notes": ["Charges from +2 to 0 were calculated, in a supercell of 48 atoms whose images lie 11.4 Å apart. There, at one mean-value k-point, away from Γ, VASP relaxed six defect structures with PBEsol, and then, with r²SCAN+rVV10, the best at each charge that the defect held. A relaxation stops, often at its first step in the second functional, once it is predicted to gain under 4 meV more in the first or 8 meV in the second, and that gain is counted. One that runs out of steps may have up to 50 meV left. The size correction (after Kumagai and Oba) uses a static permittivity of 7.2 to 12.4 by axis.", "The remaining notes are on the crystal's structure and ground state.", "The gap in r²SCAN+rVV10 is typically 20 to 30% too narrow, by our tests."], "caution": "Some of these results are doubtful; see the notes after them.", "values": {"host_band_gap_eV": 3.27, "stable_charges": [2, 1, 0], "further_charges_may_be_stable": true, "transition_levels": [{"charges": "+2/+1", "above_valence_band_eV": 1.9, "below_conduction_band_eV": 1.37}, {"charges": "+1/0", "above_valence_band_eV": 2.88, "below_conduction_band_eV": 0.39}]}, "structure": {"cell": {"a": 4.046, "c": 22.828}, "sites": [["Rb", "3a", 0, 0, 0], ["Y", "3b", 0, 0, 0.5], ["S", "6c", 0, 0, 0.2313]], "relaxed_in": "r²SCAN+rVV10", "starting_structure": "a measured one from the Crystallography Open Database"}, "ground_state": {"method": "r²SCAN+rVV10", "program": "our DFT code", "energy_above_hull_meV_per_atom": 0, "magnetic_order": "none"}, "notes_on_the_results": {"notes": ["VASP then ran HSE06 on three of the defect's structures and on the perfect cell, with the atoms held. Those are the states that were stable in r²SCAN or might become so, and the hybrid hasn't tested any other charge. The valence-band top is the perfect cell's highest level, moved by r²SCAN's step from its k-point to the true top, and the gap of 3.3 eV is HSE06's by our DFT code.", "As the Fermi level rises through the gap, the defect's charge goes from +2 to +1, then 0. (+2/+1) lies 1.90 eV above the valence-band top and 1.37 eV below the conduction-band bottom. (+1/0) lies 2.88 eV above the valence-band top and 0.39 eV below the conduction-band bottom. No negative state was found to be stable in the gap.", "Counting from the valence-band top, the study from r²SCAN+rVV10's energies, in the same gap, has (+2/+1) at 1.75 eV; (+1/0) at 2.85 eV.", "At a charge of +2, its 3 nearest Y (at first 2.76 Å away) move about 0.3 Å outwards, and its 3 nearest Rb (at first 3.30 Å away) move about 0.1 Å outwards. At a charge of +1, with one unpaired electron and 64% of the atoms' spin on three Y, its 3 nearest Y (at first 2.76 Å away) move about 0.1 Å outwards, and its 3 nearest Rb (at first 3.30 Å away) move by under 0.05 Å on average. At a charge of 0, its 3 nearest Y (at first 2.76 Å away) move by under 0.05 Å on average, and its 3 nearest Rb (at first 3.30 Å away) move about 0.05 Å inwards.", "No run was made at a negative charge, since the search stops where PBEsol shows no level of the defect's own for more electrons, so such a state isn't ruled out.", "HSE06 often makes so wide a gap too narrow, by a few tenths of an eV or, in the widest, by over 2 eV, so levels may lie further from one edge or both than is given, and one just inside the true gap may be missed."]}, "run_times": {"this_property": ["Our DFT code, r²SCAN single point, 2 runs (4 atoms): 4 s (100 k-points) and 6 s (392 k-points) on 4 vCPUs (AMD EPYC).", "Our DFT code, r²SCAN single point with band energies, 2 runs (4 atoms, 100 k-points): 4 s (bands at 8 k-points) and 6 s (bands at 68 k-points) on 4 vCPUs (AMD EPYC).", "Our DFT code, HSE06 single point (4 atoms, 100 k-points): 10 s on 16 vCPUs (AMD EPYC).", "Our DFT code, r²SCAN single point with band energies (4 atoms, 196 k-points, bands at 4 k-points): 5 s on 4 vCPUs (AMD EPYC).", "Our DFT code, r²SCAN DFPT Γ-point phonons, permittivity and Born charges with their ground state (4 atoms, 100 k-points, further k-points of its own for the field's response): 23 s on 4 vCPUs (AMD EPYC).", "pydefect, finite-size charge corrections, 8 runs: 2 to 4 s each on 4 vCPUs (AMD EPYC), summing to 23 s.", "Its runs, timed or not, include those on the perfect crystal, and the semilocal search for the defect's structures."]}}